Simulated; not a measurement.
{"formula": "MgMn6GaGe5", "space_group": "Cm", "property": "plasma frequency and Fermi velocity", "method": {"name": "r²SCAN", "program": "The DFT code and BoltzTraP2 26.3.1", "known_error": "In our tests on 28 metals, its plasma frequencies missed the measured ones by 13% in the median and were mostly too high, most of all in the magnets Fe and FeSn, at 1.7 and 2.6 times the measured."}, "notes": ["BoltzTraP2 interpolated the bands from 371 irreducible k-points. The sums over the Fermi surface are at 300 K, without spin–orbit coupling. The plasma frequency is Drude's, unscreened. All electrons are taken to have one mean free path λ, which isn't calculated. Correlations that make electrons heavier are left out.", "These are the figures of the magnetic order that is given, and can change much with that order.", "The remaining notes are on the crystal's structure and ground state.", "r²SCAN can give a metal moments that are too large, or that the real one lacks, and can choose the wrong order.", "r²SCAN's large moments on Mn made several metals' volumes over 5% too large in our tests."], "values": {"plasma_frequency_eV": 1.84, "rms_fermi_velocity_1e5_m_per_s": 2.47, "resistivity_times_mean_free_path_1e-16_ohm_m2": 38.8, "lowest_plasma_frequency_eV": 1.63, "highest_plasma_frequency_eV": 2.17, "resistivity_times_mean_free_path_along_best_axis_1e-16_ohm_m2": 28.3, "resistivity_times_mean_free_path_along_worst_axis_1e-16_ohm_m2": 50.2}, "structure": {"cell": {"a": 9.148, "b": 5.299, "c": 8.093, "beta": 90}, "sites": [["Mg", "2a", 0, 0, 0], ["Mn", "2a", 0.4988, 0, 0.2406], ["Mn", "2a", 0.4991, 0, 0.7278], ["Mn", "4b", 0.2504, 0.2485, 0.231], ["Mn", "4b", 0.2509, 0.2488, 0.7394], ["Ga", "2a", 0.0043, 0, 0.3365], ["Ge", "2a", 0.0054, 0, 0.6564], ["Ge", "2a", 0.3199, 0, 0.4824], ["Ge", "2a", 0.3359, 0, 0.987], ["Ge", "2a", 0.6609, 0, 0.9877], ["Ge", "2a", 0.6736, 0, 0.4809]], "relaxed_in": "r²SCAN", "starting_structure": "a calculated one, made by putting other elements into a structure from the Materials Project or the Crystallography Open Database and relaxing it with the learned potential PET-OMat"}, "ground_state": {"method": "r²SCAN", "program": "dft", "energy_above_hull_meV_per_atom": 64, "magnetic_order": "antiferromagnetic"}, "notes_on_the_results": {"notes": ["The plasma frequency is 2.17 eV at 6° from c, 1.65 along b and 1.63 at 6° from a, with a root mean square of 1.84. On their own k-mesh, these sums have 0.32 states per eV and atom at the Fermi level.", "The resistivity times λ is 28.3 × 10⁻¹⁶ Ω m² at 3° from the normal to the ab plane, 45.2 along b and 50.2 at 3° from a, with a harmonic mean of 38.8.", "The remaining notes are on the crystal's structure and ground state.", "The crystal's structure is within 0.1 Å of space group Cmm2.", "The crystal's relaxation began in space group P6mm with 13 atoms in the primitive cell, and didn't keep that symmetry."]}, "run_times": {"this_property": ["r²SCAN single point with band energies, 5 runs (26 atoms, 300 k-points, spin-polarised): from 1.9 min (bands at 60 k-points) to 9.8 min (bands at 371 k-points) on 16 vCPUs, summing to 27 min.", "BoltzTraP2, band interpolation and Boltzmann transport, 3 runs (26 atoms): from 4 s (22 bands, 60 irreducible k-points) to 7 s (22 bands, 371 irreducible k-points) on 4 vCPUs (AMD EPYC), summing to 15 s.", "Together these used 7.2 vCPU-hours."]}}